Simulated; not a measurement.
{"material": "amorphous SiO₂/largely crystalline HfO₂ with an oxide layer of Be", "family": "dipole layers between amorphous silica and largely crystalline hafnia", "design": {"dopant": "Be", "codopant": null, "share": 50}, "added_cations_1e14_per_cm2": {"Be": 7.26}, "method": "Learned potentials made this structure. NEP89 quenched the two films, and PET-MAD relaxed them, and then, with every mass set to 25 u, melted the middle of the stack at 5000 K, held it at 3200 K for 4.5 ps, cooled it to 1400 K in 9 ps and then to 100 K, and relaxed it. r²SCAN at 500 eV (PAW, Γ point, dipole correction) then relaxed it for up to 12 steps, towards 0.12 eV/Å. Atoms tagged 0 stayed where the potentials put them, and those tagged 2 moved as one body. The undoped stacks' and crystalline oxides' values were calculated beforehand in the DFT code, with the same PAW files. A threshold shift is the vacuum step of a blank, which is the same stack with a layer of HfO₂, less this stack's.", "check_against_measurements": "This method missed its check: for six elements, differences between mean shifts were 0.32 V off, where 0.25 was allowed and predicting no change gives 0.44. That supports a large change's direction, and not its size. The other quantities are unchecked. No measured shift was compared for Be.", "limits": "There is no silicon channel, gate metal or fixed charge, and the layer was put at the interface by hand. The potentials have no explicit long-range electrostatics. PET-MAD's energies favour large dipoles more than r²SCAN's do, so it probably exaggerates differences between layers. The slab's free faces can set its gap. The melt's height is fixed by an assumed volume for each oxide, which the added thickness mostly repeats.", "note": "This is one small glass. Its step scatters from glass to glass by 0.6 to 1.2 V, depending on the layer, so only the mean of many is a prediction. A state's shares are as the DFT code divides it among the atoms, and another division would give other shares.", "zero_of_the_shifts": "The blank only adds HfO₂ to HfO₂, which should shift nothing, yet its vacuum step lies 0.26 ± 0.05 V from that of the stack with no layer, for an unknown cause. So the zero of these shifts is unsure by about that much, and those from the blank were mostly more negative than the measured ones.", "threshold_shift_of_all_cells_V": {"mean": 0.151, "standard_error": 0.078, "cells": 127, "mean_from_the_stack_with_no_layer": 0.411}, "r2SCAN": {"vacuum_step_hafnia_less_silica_eV": -1.453, "slab_gap_eV": 4.261, "highest_filled_state_shares": {"O": 0.95, "Si": 0.02, "Hf": 0.01, "Be": 0.02}, "lowest_empty_state_shares": {"O": 0.39, "Si": 0.0, "Hf": 0.6, "Be": 0.0}, "threshold_shift_V": 0.719, "largest_force_left_eV_per_angstrom": 0.745, "dopants": {"Be": {"effective_coordination_number": 3.19, "oxygen_bond_angstrom": 1.596, "share_of_its_oxygens_on_Si": 0.55, "share_of_its_oxygens_on_Hf": 0.5}}, "Si_O_Si_bridges": 42, "oxygens_on_one_Si": 12, "O_O_bonds": 0}, "structure_from_the_learned_potentials": {"cell_angstrom": [10.5, 10.5, 28.0], "elements": "O O Si O O O O O O O Si O O O Si Si O O Si Si O O Si Si O O Si O Si Si O Si Si Si Si Si O Si Si O Si O Si O O O O O Si O O O O O O Si O O O O O O O Si O O Si O O O O O O Hf Hf Hf O O O Hf O O O O O Hf O O O Hf Hf Hf O O O Hf O O O O O Hf O O O O O O O Hf O O O O Hf O Hf O O Hf Hf O O O Hf O O O O O Hf O Hf Hf Hf Hf O Hf O O O Hf O Hf Be Be O Be O O Be O O O Be Be O Be O Be", "tags": "1010001011010010111101101000001110001111111110101111000010000010000101112211222121112211111212222121121221212212111112122111222222211112111222211111111111111111", "positions_angstrom": [[8.479, 8.734, 10.327], [10.096, 2.97, 6.357], [1.05, 9.932, 11.559], [10.276, 7.886, 8.48], [8.275, 9.634, 7.837], [0.673, 5.413, 7.599], [8.672, 5.341, 10.398], [6.567, 9.819, 5.692], [1.191, 6.325, 10.012], [0.708, 0.87, 12.236], [7.968, 6.648, 6.706], [1.691, 9.688, 15.722], [10.433, 0.871, 7.902], [6.603, 4.826, 8.698], [8.658, 6.248, 13.835], [10.237, 1.318, 6.347], [4.601, 5.414, 13.598], [8.59, 7.186, 15.142], [5.184, 0.767, 14.964], [2.361, 5.684, 10.943], [8.426, 7.992, 5.85], [3.722, 2.288, 11.437], [5.954, 4.991, 12.923], [3.906, 7.888, 8.256], [3.446, 6.858, 11.33], [9.047, 0.356, 5.723], [1.273, 0.52, 8.733], [5.052, 3.951, 6.877], [8.095, 9.594, 6.224], [8.754, 8.41, 8.789], [6.114, 5.448, 11.324], [3.831, 8.456, 11.266], [3.162, 2.78, 9.983], [2.573, 0.771, 6.193], [4.541, 2.48, 7.327], [5.128, 10.182, 6.357], [2.527, 9.322, 11.866], [10.232, 2.1, 12.693], [8.81, 8.634, 11.921], [7.817, 9.711, 12.642], [7.109, 4.847, 10.229], [5.145, 8.998, 12.006], [4.967, 2.082, 12.419], [2.951, 4.386, 10.093], [1.662, 5.172, 12.234], [2.347, 10.496, 7.628], [6.048, 3.323, 12.64], [4.578, 6.407, 8.107], [9.27, 3.812, 10.322], [10.236, 3.145, 11.394], [8.544, 7.18, 12.503], [7.684, 3.22, 10.633], [7.896, 7.128, 8.275], [5.435, 1.147, 7.039], [3.135, 2.264, 6.531], [9.962, 4.317, 7.319], [9.31, 0.04, 15.062], [4.354, 2.448, 8.934], [2.32, 7.533, 8.017], [6.473, 6.124, 6.349], [8.878, 5.3, 6.596], [1.109, 0.936, 5.512], [4.031, 8.671, 9.661], [0.96, 6.769, 8.493], [9.624, 3.639, 8.766], [4.681, 8.892, 7.242], [5.628, 5.337, 7.5], [1.889, 1.885, 9.475], [3.78, 10.468, 5.433], [6.146, 1.076, 11.866], [0.386, 2.708, 14.039], [0.922, 10.02, 9.934], [5.625, 5.504, 20.556], [6.88, 2.002, 22.138], [1.14, 3.558, 15.655], [5.868, 2.007, 18.368], [8.348, 5.506, 20.743], [5.626, 2.003, 20.555], [5.588, 0.253, 22.512], [3.545, 6.923, 17.076], [5.586, 7.259, 22.512], [2.075, 4.978, 14.661], [7.463, 2.083, 16.875], [2.532, 5.094, 17.313], [0.333, 3.755, 22.504], [9.464, 7.254, 21.03], [2.228, 2.243, 16.846], [9.78, 7.185, 18.773], [6.952, 0.306, 18.632], [3.232, 0.272, 16.996], [8.457, 0.321, 17.039], [6.882, 9.001, 22.138], [4.389, 0.432, 18.834], [3.1, 2.005, 20.752], [5.628, 9.0, 20.554], [9.463, 3.754, 21.03], [0.334, 0.254, 22.505], [7.0, 7.388, 18.633], [8.35, 9.004, 20.744], [7.011, 3.703, 18.729], [5.097, 5.791, 16.784], [4.212, 7.257, 21.042], [8.626, 1.718, 12.858], [8.03, 7.253, 22.561], [2.775, 3.755, 22.564], [4.448, 3.664, 18.779], [5.587, 3.757, 22.513], [1.753, 3.634, 19.005], [8.027, 3.754, 22.556], [1.625, 9.003, 22.137], [9.755, 3.757, 18.973], [0.333, 7.254, 22.505], [4.154, 8.936, 17.254], [1.74, 0.119, 18.41], [8.587, 3.705, 17.373], [4.039, 10.097, 15.046], [0.723, 1.935, 18.481], [0.376, 5.498, 20.548], [10.059, 2.176, 16.857], [1.626, 5.502, 22.136], [6.882, 5.504, 22.137], [1.765, 7.342, 18.185], [9.94, 9.023, 16.873], [6.7, 0.477, 14.618], [9.463, 0.255, 21.032], [3.098, 9.007, 20.752], [2.774, 0.255, 22.567], [3.098, 5.506, 20.75], [0.373, 2.002, 20.55], [8.029, 0.253, 22.559], [4.214, 0.255, 21.043], [9.694, 0.302, 18.802], [0.81, 5.422, 18.463], [0.6, 8.922, 18.495], [5.819, 9.067, 18.444], [4.214, 3.757, 21.04], [7.274, 9.13, 16.874], [8.426, 7.456, 17.083], [3.184, 7.382, 15.065], [0.375, 9.0, 20.55], [8.346, 2.004, 20.743], [1.627, 2.004, 22.136], [2.772, 7.255, 22.565], [6.071, 5.557, 18.457], [0.963, 5.262, 13.516], [3.344, 5.927, 14.316], [4.937, 1.404, 16.492], [2.949, 8.941, 15.009], [4.45, 1.765, 13.894], [7.317, 5.291, 13.732], [6.296, 9.984, 12.17], [7.788, 5.512, 17.14], [10.393, 8.956, 12.132], [4.503, 7.122, 18.958], [0.095, 9.766, 15.572], [7.354, 2.242, 11.997], [9.998, 5.383, 13.85], [8.152, 0.295, 13.928], [10.417, 4.797, 16.737], [3.05, 3.874, 18.16]]}, "structure_after_r2SCAN": {"cell_angstrom": [10.5, 10.5, 28.0], "elements": "O O Si O O O O O O O Si O O O Si Si O O Si Si O O Si Si O O Si O Si Si O Si Si Si Si Si O Si Si O Si O Si O O O O O Si O O O O O O Si O O O O O O O Si O O Si O O O O O O Hf Hf Hf O O O Hf O O O O O Hf O O O Hf Hf Hf O O O Hf O O O O O Hf O O O O O O O Hf O O O O Hf O Hf O O Hf Hf O O O Hf O O O O O Hf O Hf Hf Hf Hf O Hf O O O Hf O Hf Be Be O Be O O Be O O O Be Be O Be O Be", "tags": "1010001011010010111101101000001110001111111110101111000010000010000101112211222121112211111212222121121221212212111112122111222222211112111222211111111111111111", "positions_angstrom": [[8.427, 8.665, 10.315], [10.096, 2.97, 6.357], [0.986, 9.728, 11.473], [10.276, 7.886, 8.48], [8.275, 9.634, 7.837], [0.673, 5.413, 7.599], [8.559, 5.162, 10.499], [6.567, 9.819, 5.692], [1.159, 6.257, 10.027], [0.587, 0.642, 12.13], [7.968, 6.648, 6.706], [1.298, 8.99, 15.625], [10.433, 0.871, 7.902], [6.603, 4.826, 8.698], [8.499, 5.855, 13.648], [10.237, 1.318, 6.347], [4.307, 4.981, 13.417], [8.596, 6.564, 15.091], [4.781, 0.094, 14.783], [2.34, 5.664, 10.975], [8.426, 7.992, 5.85], [3.646, 2.075, 11.402], [5.716, 4.652, 12.833], [3.906, 7.888, 8.256], [3.515, 6.75, 11.163], [9.047, 0.356, 5.723], [1.273, 0.52, 8.733], [5.052, 3.951, 6.877], [8.095, 9.594, 6.224], [8.754, 8.41, 8.789], [5.902, 5.105, 11.249], [3.811, 8.354, 11.231], [3.141, 2.701, 9.997], [2.573, 0.771, 6.193], [4.541, 2.48, 7.327], [5.128, 10.182, 6.357], [2.455, 9.127, 11.81], [10.052, 1.829, 12.559], [8.777, 8.4, 11.871], [7.77, 9.418, 12.622], [7.023, 4.644, 10.225], [5.063, 8.797, 12.091], [4.863, 1.749, 12.384], [2.836, 4.27, 10.263], [1.801, 5.438, 12.46], [2.347, 10.496, 7.628], [5.913, 2.991, 12.651], [4.578, 6.407, 8.107], [9.191, 3.657, 10.31], [10.212, 2.965, 11.323], [8.443, 6.964, 12.458], [7.597, 3.016, 10.514], [7.896, 7.128, 8.275], [5.435, 1.147, 7.039], [3.135, 2.264, 6.531], [9.962, 4.317, 7.319], [8.933, -0.675, 15.089], [4.354, 2.448, 8.934], [2.32, 7.533, 8.017], [6.473, 6.124, 6.349], [8.878, 5.3, 6.596], [1.109, 0.936, 5.512], [4.041, 8.686, 9.653], [0.96, 6.769, 8.493], [9.624, 3.639, 8.766], [4.681, 8.892, 7.242], [5.628, 5.337, 7.5], [1.856, 1.873, 9.453], [3.78, 10.468, 5.433], [6.042, 0.792, 11.779], [0.111, 2.259, 14.003], [0.929, 9.931, 9.859], [5.238, 4.692, 20.413], [6.493, 1.19, 21.994], [0.955, 2.982, 15.604], [5.526, 1.223, 18.239], [7.961, 4.694, 20.6], [5.239, 1.191, 20.412], [5.201, -0.559, 22.369], [3.171, 6.122, 16.806], [5.199, 6.447, 22.369], [1.766, 4.362, 14.486], [7.151, 1.256, 16.766], [2.169, 4.255, 17.123], [-0.054, 2.943, 22.361], [9.078, 6.443, 20.887], [2.022, 1.559, 16.842], [9.449, 6.382, 18.649], [6.585, -0.508, 18.546], [2.9, -0.492, 16.877], [8.116, -0.498, 17.082], [6.495, 8.189, 21.994], [4.033, -0.393, 18.688], [2.714, 1.193, 20.609], [5.242, 8.188, 20.411], [9.076, 2.942, 20.886], [-0.053, -0.558, 22.362], [6.647, 6.566, 18.524], [7.963, 8.192, 20.601], [6.653, 2.924, 18.555], [4.735, 5.01, 16.601], [3.825, 6.445, 20.899], [8.484, 1.521, 12.616], [7.643, 6.441, 22.417], [2.388, 2.943, 22.421], [4.07, 2.827, 18.621], [5.2, 2.945, 22.37], [1.39, 2.873, 18.898], [7.64, 2.943, 22.413], [1.238, 8.191, 21.994], [9.376, 2.989, 18.831], [-0.054, 6.442, 22.362], [3.822, 8.153, 17.037], [1.393, -0.663, 18.268], [8.255, 2.924, 17.208], [3.578, 9.498, 14.841], [0.396, 1.172, 18.37], [-0.011, 4.687, 20.405], [9.779, 1.433, 16.768], [1.239, 4.69, 21.993], [6.495, 4.693, 21.994], [1.435, 6.534, 18.011], [9.598, 8.29, 16.843], [6.255, -0.315, 14.31], [9.076, -0.557, 20.888], [2.711, 8.195, 20.608], [2.387, -0.557, 22.424], [2.712, 4.694, 20.607], [-0.014, 1.19, 20.407], [7.642, -0.559, 22.416], [3.827, -0.557, 20.9], [9.357, -0.477, 18.74], [0.476, 4.644, 18.349], [0.315, 8.124, 18.389], [5.437, 8.229, 18.294], [3.828, 2.945, 20.897], [6.932, 8.319, 16.772], [8.11, 6.648, 16.999], [2.775, 6.77, 14.883], [-0.012, 8.188, 20.406], [7.959, 1.192, 20.6], [1.24, 1.192, 21.993], [2.386, 6.443, 22.422], [5.683, 4.766, 18.291], [0.764, 4.857, 13.384], [2.879, 5.457, 13.827], [4.636, 0.622, 16.353], [2.519, 8.3, 14.842], [4.244, 1.252, 13.779], [7.065, 5.068, 13.604], [6.197, 9.774, 12.385], [7.427, 4.734, 16.952], [10.368, 8.686, 12.03], [4.126, 6.333, 18.771], [-0.28, 9.021, 15.542], [7.232, 1.952, 11.853], [9.767, 4.913, 13.403], [7.807, -0.521, 14.066], [10.073, 4.083, 16.608], [2.664, 2.919, 17.93]]}, "run_times": ["melt and quench of 2 cells with the learned potential PET-MAD, 64 runs (160 atoms): 2,552 to 5,423 s each on 4 vCPUs (AMD EPYC, Intel Xeon).", "r²SCAN relaxation, 127 runs (160 atoms): 100 to 763 s each on 16 vCPUs (AMD EPYC, Intel Xeon).", "HSE06 single point, 4 runs (160 atoms): 381 to 795 s each on 16 vCPUs (AMD EPYC, Intel Xeon)."]}